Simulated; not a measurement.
{"fragment": "ScBr3", "formula": "ScBr3", "face": "ScSi(010)", "about": "Part of a network of reactions for the thermal atomic layer deposition of ScSi on itself. The slab was cut from the crystal at rev-vdW-DF2's lattice (a = 3.975, b = 9.870, c = 3.658 Å), and is 7.6 Å thick, with its lowest 50% of atoms held and Sc and Si outermost. In rev-vdW-DF2 it had the lowest surface energy of 26 endings of 9 low-index faces that aren't polar, each in its smallest cell, at chemical potentials midway between those of the film's equilibria with its two neighbouring solids. In rev-vdW-DF2's tests of this slab with Cl, CO and an adatom, a finer k-mesh than the energies' moved an energy of adsorption by up to 0.01 eV (0.6%), a wider cell (where the site was the same) by 0.007 eV (0.3%), and more held layers by 0.02 eV (1.1%), where the percentages are of those energies' mean size. Its low work function can bring the program's warning of density in the vacuum, but 7.5 Å more vacuum moved the energies of HN(CH₃)₂, CH₃ and Br by at most 0.001 eV (0.1% of their binding).", "method": "Plane-wave PAW DFT. rev-vdW-DF2 made the structures and vibrations, from starts that learned potentials proposed, and r²SCAN+rVV10, optB88-vdW and RPBE are single points on those structures. optB88-vdW is close kin to rev-vdW-DF2, so their agreement shows little, and RPBE has no dispersion, so it binds large fragments too weakly. A star marks what is adsorbed. Each fragment is alone in its cell on a clean face, where a film that grows is crowded and rough. Energies are electronic, with no zero-point energy unless they say so. The slab is Sc32Si32, with its lowest 32 atoms held, in a cell of 1.16 nm² by 22.5 Å, with a dipole correction. Its k-mesh is 2×2 shifted for structures and 3×3 for energies, which are extrapolated from a Gaussian smearing of 0.2 eV. Each energy had a search for lower electronic states. rev-vdW-DF2's also tested for a magnet, and the other methods have spin only where it found one. Free molecules and solids were relaxed in rev-vdW-DF2 too, in cells and meshes of their own, and each method has one cutoff for them and the slab. Atoms count as bonded within 1.22 times the sum of their covalent radii plus 0.1 Å, and hollows of different stacking aren't told apart. Wavenumbers are with the slab held still, so by the reduced mass the stretch of a bond to one of its atoms is too low, by up to about half where that atom is much the lighter.", "search": "The learned potential PET-MAD relaxed 112 starts, which were made by bringing the free molecule down onto the face, and as that could put its centre on the slab, 48 more that were docked. It then tried 64 changes to the lowest. Another learned potential relaxed 144 more starts. DFT relaxed 3 of the proposed structures.", "known_errors": ["Against 9 binding energies of H, O and small molecules on Ru, Rh and Ir, derived from measurements, the mean absolute error was 0.33 eV (29% of the mean size) in rev-vdW-DF2, 0.49 (43%) in r²SCAN+rVV10, 0.33 (29%) in optB88-vdW and 0.29 (25%) in RPBE. In rev-vdW-DF2, all of them were too strong. RPBE's error is mostly that of NH₃ and two alkanes, which it binds too weakly or not at all. In rev-vdW-DF2, 7 differences between them of over 0.2 eV (0.61 on average) were 25% off, and 100% had the right sign. So rev-vdW-DF2 missed our pass mark (0.2 eV and 25%, with differences under 50% off and 85% right in sign). Trends between faces are barely tested. No measured case had a halogen, a precursor or a large ligand, or was on Mo or a compound.", "In all 26 whole reactions that were checked against tabulated enthalpies (of metal halides, carbonyls and RuO₄), all four methods put the way from the gaseous precursor to the film too far uphill, by a mean 1.6 to 1.9 eV a molecule (47% to 57% of the mean size). Their spread doesn't show this error, and how it's shared among the steps is unknown.", "A random 75 early fragments were searched again, about three times as hard and from another seed. In rev-vdW-DF2 that found a state over 0.1 eV lower (3% of a mean formation energy) in 6 of them, by at most 0.8 eV. The larger ones among them had had about 50 to 65 starts on PET-MAD, where later ones have 112."], "adsorption_energy_eV": {"reaction": "ScBr3(g) → ScBr3*", "rev-vdW-DF2": -4.05, "r²SCAN+rVV10": -4.27, "optB88-vdW": -4.17, "RPBE": -2.83, "range": "1.44 eV, 38% of their mean size (0.22 eV without RPBE)", "signs": "agree"}, "formation_energy_eV": {"reaction": "Sc(solid) + 3 HBr(g) → ScBr3* + 1.5 H2(g)", "rev-vdW-DF2": -8.42, "r²SCAN+rVV10": -8.91, "optB88-vdW": -8.75, "RPBE": -7.29, "range": "1.62 eV, 19% of their mean size (0.49 eV without RPBE)", "signs": "agree"}, "desorption": {"about": "Whole, by detailed balance with an ideal gas, assuming that every collision sticks with no barrier, on 15 sites a nm². It may react sooner. The adsorbate's atoms vibrate harmonically on a rigid slab, with imaginary modes and those under 50 cm⁻¹ raised to that, which understates the entropy of what is loosely bound.", "°C": [200, 300, 400], "rev-vdW-DF2_zero_point_change_on_adsorbing_eV": 0.02, "free_energy_of_adsorption_at_10_Pa_eV": {"rev-vdW-DF2": [-2.65, -2.38, -2.1], "r²SCAN+rVV10": [-2.88, -2.6, -2.33], "optB88-vdW": [-2.78, -2.5, -2.23], "RPBE": [-1.44, -1.17, -0.89]}, "log10_rate_constant_per_s": {"rev-vdW-DF2": [-24.6, -17.3, -12.2], "r²SCAN+rVV10": [-27.0, -19.2, -13.8], "optB88-vdW": [-25.9, -18.4, -13.1], "RPBE": [-11.7, -6.6, -3.1], "range": [15.3, 12.6, 10.7], "range_without_RPBE": [2.4, 1.9, 1.6]}}, "in_rev-vdW-DF2": {"bonded": "Sc to 4 Sc and 1 Si; Br to 1 Sc (×2); Br to 2 Sc", "bonds_to_the_slab_Å": {"Sc1–Si(s)": [2.62], "Sc1–Sc(s)": [3.25, 3.25, 3.62, 3.62], "Br2–Sc(s)": [2.72], "Br3–Sc(s)": [2.72], "Br4–Sc(s)": [3.02, 3.02]}, "own_bonds_Å": {"Sc1–Br2": 2.59, "Sc1–Br3": 2.59, "Sc1–Br4": 2.59}, "bader_charge_e": -0.72, "bader_charges_e": {"Sc1": 1.46, "Br2": -0.72, "Br3": -0.72, "Br4": -0.74}, "work_function_eV": {"clean": 2.93, "with_it": 3.56}, "d_band_centre_of_the_bonded_atoms_when_clean_eV": 1.38, "largest_move_of_a_slab_atom_Å": 0.11, "wavenumbers_cm-1": "29 36 43 58 65 83 107 107 142 227 257 279", "poses_and_their_eV_above_it_on_the_structures_mesh": [["Sc to 4 Sc and 1 Si; Br to 1 Sc (×2); Br to 2 Sc", 0.0], ["Sc to 4 Sc and 1 Si; Br to 2 Sc; Br to 1 Sc (×2)", 0.0], ["Sc to 3 Sc and 1 Si; Br to 1 Sc (×3)", 0.02]], "structure_Å": "Sc1 0.00 0.00 2.19; Br2 2.46 0.50 2.80; Br3 -0.29 -2.50 2.81; Br4 -1.89 1.74 2.52; Si(s) -0.23 0.21 -0.42; Sc(s) -0.55 2.90 0.09; Sc(s) 2.46 0.28 0.09; Sc(s) -2.94 0.30 0.09; Sc(s) -0.07 -2.48 0.09"}, "run_times": ["a search for a fragment's poses with the learned potential PET-MAD (68 atoms): 684 s on 16 vCPUs (Intel Xeon).", "relaxations with a learned potential, and not DFT (68 atoms): 12 s on one shared H100.", "rev-vdW-DF2 relaxation of a slab, 4 runs (64 to 68 atoms): 66 to 121 s each on 16 vCPUs (AMD EPYC, Intel Xeon).", "rev-vdW-DF2 single point on a slab, with a search for lower electronic states, 4 runs (64 to 68 atoms): 38 to 415 s each on 16 vCPUs (AMD EPYC, Intel Xeon).", "r²SCAN+rVV10 single point on a slab, with a search for lower electronic states, 2 runs (64 to 68 atoms): 105 to 267 s each on 16 vCPUs (AMD EPYC, Intel Xeon).", "optB88-vdW single point on a slab, with a search for lower electronic states, 2 runs (64 to 68 atoms): 44 to 47 s each on 16 vCPUs (AMD EPYC).", "RPBE single point on a slab, with a search for lower electronic states, 2 runs (64 to 68 atoms): 29 to 60 s each on 16 vCPUs (AMD EPYC, Intel Xeon).", "rev-vdW-DF2 force constants of an adsorbate by finite differences in the DFT code (68 atoms): 277 s on 16 vCPUs (AMD EPYC)."]}